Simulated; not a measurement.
{"formula": "Ru4InSb12", "space_group": "Im-3", "property": "relaxed structure and formation energy", "method": {"name": "r²SCAN", "program": "dft", "known_error": "On compounds other than oxides and halides in our tests, it missed measured formation enthalpies by 0.06 eV per atom and volumes by 1.6% on average. Its competing phases and elements may have used any of our builds. Put on one zero, their energies agreed within 0.13 meV per atom in nine of ten, but about one magnetic run in fifty ended in another state."}, "notes": ["A learned potential took the relaxation's first steps, and DFT finished it. No distortion of lower symmetry was looked for, except any that an order of spins or orbitals brings, so the crystal may be unstable against one.", "The values with spin–orbit coupling rest on a further run, with no atom moved. All the others leave it out.", "The hull is built from a list of measured and predicted phases of these elements, in the same method. Most of those were relaxed by a learned potential and then loosely by DFT, which in a few left the potential's cell as it was.", "In our tests the cohesive energies of 22 transition metals missed by 0.4 eV per atom on average, and a compound carries its elements' errors in proportion.", "The states at the Fermi level are averaged over about 0.1 eV.", "The formation energy is relative to hcp Ru, tetragonal In and rhombohedral Sb.", "Our list of phases has no other structure of this formula, so none was compared."], "caution": "Some of these results are doubtful; see the notes after them.", "structure": {"cell": {"a": 9.362}, "sites": [["Ru", "8c", 0.25, 0.25, 0.25], ["In", "2a", 0, 0, 0], ["Sb", "24g", 0, 0.1573, 0.3408]], "relaxed_in": "r²SCAN", "before_relaxation": {"source": "a calculated one from the Alexandria database", "space_group": "Im-3", "cell": {"a": 9.413}, "sites": [["Ru", "8c", 0.25, 0.25, 0.25], ["In", "2a", 0, 0, 0], ["Sb", "24g", 0, 0.158, 0.3402]]}}, "values": {"formation_energy_eV_per_atom": -0.16, "energy_above_hull_meV_per_atom": 71, "cohesive_energy_eV_per_atom": 3.58, "band_gap_eV": 0.0, "states_at_fermi_level_per_eV_per_atom": 0.91, "unenhanced_sommerfeld_coefficient_mJ_per_K2_per_mol_of_atoms": 2.15, "density_g_per_cm3": 8.02, "volume_Å3_per_atom": 24.13, "magnetic_order": "none", "formation_energy_with_spin_orbit_eV_per_atom": -0.16, "band_gap_with_spin_orbit_eV": 0.0, "states_at_fermi_level_with_spin_orbit_per_eV_per_atom": 0.74, "dimensions_of_bonding": 3, "is_polar": false, "nearest_neighbours_Å": {"Ru–Sb": 2.64, "In–Sb": 3.51}, "neighbours": {"Ru": "6 Sb at 2.64 Å [octahedron, angles 84 to 96°]", "In": "12 Sb at 3.51 Å [distorted icosahedron]", "Sb": "2 Ru at 2.64 Å (125° apart), 2 Sb at 2.95 and 2.98 Å and 1 In at 3.51 Å"}, "lowest_mixture_of_other_formulas": [{"formula": "RuSb2", "space_group": "Pnnm", "share_of_atoms": 0.706, "formation_energy_eV_per_atom": -0.286, "structure_is_from": "the Materials Project"}, {"formula": "Sb", "share_of_atoms": 0.176}, {"formula": "InSb", "space_group": "F-43m", "share_of_atoms": 0.118, "formation_energy_eV_per_atom": -0.249, "structure_is_from": "the Materials Project"}], "energy_above_that_mixture_meV_per_atom": 71}, "notes_on_the_results": {"notes": ["No lower state came from starting with parallel or opposed spins. The first, coarse run had moments, which died in the relaxation.", "Spin–orbit coupling's change in the states at the Fermi level is so large that it may come from a sharp peak in the density of states, and is then unreliable."]}, "run_times": {"relaxation_and_ground_state": ["The learned potential PET-MAD, first guess at the structure, which DFT may not use (17 atoms): 10 s on 4 vCPUs (AMD EPYC).", "r²SCAN single point, 3 runs (17 atoms): from 12 s (108 k-points, light settings) to 17 s (3×3×3 k-mesh, spin-polarised) on 4 vCPUs (Intel Xeon), summing to 44 s.", "r²SCAN single point, 5 runs (spin-polarised, light settings): from 9 s (17 atoms, 5×5×5 k-mesh) to 41 s (34 atoms, 54 k-points) on 16 vCPUs (Intel Xeon), summing to 1.9 min.", "r²SCAN relaxation, 3 runs (17 atoms): from 9 s (6×6×6 k-mesh, 2 steps) to 43 s (5×5×5 k-mesh, spin-polarised, 6 steps) on 16 vCPUs (Intel Xeon), summing to 77 s.", "r²SCAN single point with band energies (17 atoms, 5×5×5 k-mesh, bands at 35 k-points): 19 s on 16 vCPUs (Intel Xeon).", "r²SCAN single point with density of states (17 atoms, 4×4×4 k-mesh, 8×8×8 k-mesh for the density of states): 18 s on 16 vCPUs (Intel Xeon).", "r²SCAN+SOC single point with density of states (17 atoms, 4×4×4 k-mesh, 8×8×8 k-mesh for the density of states): 52 s on 16 vCPUs (Intel Xeon).", "Together these used 79 vCPU-minutes."]}}